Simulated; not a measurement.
{"formula": "Tl2AgCuCl6", "space_group": "I4/mmm", "property": "magnetocrystalline anisotropy and orbital moments", "method": {"name": "r²SCAN with spin–orbit coupling, by second variation with a local stand-in for r²SCAN's exchange–correlation kernel in the spins' response", "program": "dft", "known_error": "On 20 ferromagnetic metals in our tests, given their measured structures and orders, it had the measured easy direction for 15 and the anisotropy constant within a factor of two for 10, but another order can reverse its sign."}, "notes": ["These values belong to the calculated collinear order, which may well not be the real one, and another order would have others.", "The finest k-mesh has 864 points, with 255 empty bands and a smearing of 0.1 eV.", "The remaining notes are on the crystal's structure and ground state.", "r²SCAN+U+rVV10 can choose the wrong magnetic order, or give one to a crystal that really has none."], "caution": "The crystal's structure or ground state is in some doubt; see the notes after the results.", "structure": {"cell": {"a": 6.899, "c": 10.056}, "sites": [["Tl", "4d", 0, 0.5, 0.25], ["Ag", "2a", 0, 0, 0], ["Cu", "2b", 0, 0, 0.5], ["Cl", "4e", 0, 0, 0.241], ["Cl", "8h", 0.2658, 0.2658, 0]], "relaxed_in": "r²SCAN+U+rVV10 (U = 3 eV on Cu)", "starting_structure": "a calculated one from the Alexandria database"}, "values": {"anisotropy_constant_MJ_per_m3": null}, "ground_state": {"method": "r²SCAN+U+rVV10", "program": "dft", "energy_above_hull_meV_per_atom": 28, "magnetic_order": "antiferromagnetic"}, "notes_on_the_results": {"notes": ["None of the figures below is given as a value, since it is an oxide or a halide that comes out as a metal, which is often false and then spoils the anisotropy.", "Spin–orbit coupling is added to the collinear state by second variation. In r²SCAN the spin moments within atomic spheres are Ag ±0.04, Cu ±0.16 μB. This calculation leaves out the U, so its moments and gap differ from the ground state's.", "The easiest direction comes out as [110]. Spins along [1 −1 0] cost 0.0075 meV per magnetic atom more, and along c, the hardest, 0.0332. The barrier between the first two is K = 0.0050 MJ/m³, to within about 0.0007 from the k-points and their smearing. The order has less symmetry than the crystal, and this is for the domain whose spins are reversed by the shortest step along [1 −1 1] and kept by that along [111].", "Orbital moments within atomic spheres, in second variation, with the spins along [110] and then along [1 −1 0], and positive where parallel to the atom's spin: Ag 0.008 and 0.003; Cu 0.007 and 0.011 μB.", "In the calculated order, spins are opposed in all of the Cu–Cu pairs at 6.90 Å and in half at 7.01 Å. The real crystal's pattern can be another.", "The remaining notes are on the crystal's structure and ground state.", "In its magnetic order, a distortion strains the crystal by up to 0.8% and shifts atoms by up to 0.04 Å, which is averaged out in the structure that is given.", "The crystal comes out as a metal with its U, which suits insulators: a U favours moments, and an order of charges or orbitals that would open a gap can be missed."]}, "run_times": {"this_property": ["r²SCAN single point with force-theorem magnetic anisotropy, 4 runs (20 atoms, 108 k-points, spin-polarised): from 2.4 min to 14 min (864-point k-mesh for the non-self-consistent bands) on 16 vCPUs (Intel Xeon), summing to 28 min.", "pymatgen, Ewald sums of magnetic dipoles: 2 s on 4 vCPUs (AMD EPYC).", "Together these used 7.6 vCPU-hours."]}}